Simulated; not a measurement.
{"formula": "Zn3AsI2Cl", "space_group": "Pm", "property": "orbital make-up of the electronic states", "method": {"name": "r²SCAN+rVV10, with Löwdin's projections of the states", "program": "our DFT code", "known_error": "In our tests on 61 crystals, our DFT code and VASP agreed within 0.05 eV on a centre and 1 point on a share nine times in ten, but another choice of orbitals often changes a share by 10 to 60% of itself, and typically moves a centre by 0.1 eV, or by 0.3 for an early metal's d and 0.7 for a metal's p."}, "notes": ["Our DFT code projects the states on free atoms' orbitals, made orthogonal by Löwdin's method, and our own script averages over energy, so counts and shares are approximate.", "A shell's centre is the mean energy of the middle 80% of its filled states, over all its element's atoms, and its marks are the means around their 10% and 90% points. Its count includes its share of the bonds, so a formally empty shell has one too.", "In our tests against measurement (in arXiv:1505.05245 and arXiv:2007.11150), r²SCAN put the d states of Zn and Cd 1.6 to 3.2 eV too high.", "Energies are from the valence-band top, and states are counted down to −17 eV. A shell may have gaps between its marks, so its centre is a mean and needn't be a level. Weight in a distant band can pull a mark far out, and the centre too.", "The shares of the highest filled and the lowest empty state are means over any states that are degenerate with them. Those within 0.3 eV can differ, since a flatter band nearby can outweigh that state.", "These states are calculated without spin–orbit coupling, which would split I 5p.", "The remaining notes are on the crystal's structure and ground state.", "The gap in r²SCAN+rVV10 is typically 20 to 30% too narrow, by our tests."], "caution": "Some of these results are doubtful; see the notes after them.", "values": {"filled_shells": {"Zn 3d": {"electrons_per_atom": 10.0, "centre_eV": -6.84, "lower_mark_eV": -7.1, "upper_mark_eV": -6.4}, "As 4s": {"electrons_per_atom": 1.8, "centre_eV": -10.47, "lower_mark_eV": -10.9, "upper_mark_eV": -6.2}, "As 4p": {"electrons_per_atom": 4.6, "centre_eV": -1.98, "lower_mark_eV": -5.4, "upper_mark_eV": -0.7}, "I 5p": {"electrons_per_atom": 5.5, "centre_eV": -2.73, "lower_mark_eV": -5.1, "upper_mark_eV": -1.1}, "Cl 3p": {"electrons_per_atom": 5.7, "centre_eV": -4.04, "lower_mark_eV": -6.0, "upper_mark_eV": -2.5}}, "shares_within_0.3_eV_of_the_valence_band_top_percent": {"As 4p": 80, "I 5p": 8, "Zn 3d": 5, "Cl 3p": 1, "the rest": 6}, "shares_within_0.3_eV_of_the_conduction_band_bottom_percent": {"As 4s": 11, "I 5p": 6, "As 4p": 6, "Cl 3p": 2, "the rest": 74}, "shares_of_the_highest_filled_state_percent": {"As 4p": 81, "I 5p": 7, "Zn 3d": 5, "Cl 3p": 2, "the rest": 4}, "shares_of_the_lowest_empty_state_percent": {"As 4s": 13, "I 5p": 5, "As 4p": 3, "Cl 3p": 1, "the rest": 77}}, "structure": {"cell": {"a": 6.919, "b": 4.128, "c": 6.903, "beta": 89.83}, "sites": [["Zn", "1a", 0, 0, 0], ["Zn", "1a", 0.2763, 0, 0.5237], ["Zn", "1b", 0.4544, 0.5, 0.9561], ["As", "1a", 0.314, 0, 0.8635], ["I", "1a", 0.9335, 0, 0.3729], ["I", "1b", 0.4667, 0.5, 0.3601], ["Cl", "1b", 0.8115, 0.5, 0.903]], "relaxed_in": "r²SCAN+rVV10", "starting_structure": "a calculated one, made by putting other elements into a structure from the Materials Project or the Crystallography Open Database and relaxing it with the learned potential PET-OMat"}, "ground_state": {"method": "r²SCAN+rVV10", "program": "our DFT code", "energy_above_hull_meV_per_atom": 29, "magnetic_order": "none"}, "notes_on_the_results": {"notes": ["The rest of the states lies in shells that aren't named, such as most elements' outer s, or in no orbital, as between the atoms. At the conduction-band bottom it is so large that the named shells are a poor description. Most metals' empty p shells aren't projected on, so their neighbours' counts and shares take in part of that weight."]}, "run_times": {"this_property": ["Our DFT code, r²SCAN+rVV10 single point with density of states (7 atoms, 96 k-points, 896-point k-mesh for the density of states): 55 s on 16 vCPUs (Intel Xeon)."]}}